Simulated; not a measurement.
{"material": "amorphous SiO₂/largely crystalline HfO₂ with an oxide layer of 75% Dy and 25% Ti", "family": "dipole layers between amorphous silica and largely crystalline hafnia", "design": {"dopant": "Dy", "codopant": "Ti", "share": 25}, "added_cations_1e14_per_cm2": {"Dy": 5.44, "Ti": 1.81}, "method": "Learned potentials made this structure. NEP89 quenched the two films, and PET-MAD relaxed them, and then, with every mass set to 25 u, melted the middle of the stack at 5000 K, held it at 3200 K for 4.5 ps, cooled it to 1400 K in 9 ps and then to 100 K, and relaxed it. r²SCAN in our DFT code at 500 eV (PAW, Γ point, dipole correction) then relaxed it for up to 12 steps, towards 0.12 eV/Å. Atoms tagged 0 stayed where the potentials put them, and those tagged 2 moved as one body. The undoped stacks' and crystalline oxides' values were calculated beforehand in our DFT code, with the same PAW files. A threshold shift is the vacuum step of a blank, which is the same stack with a layer of HfO₂, less this stack's. The learned potential is poor for open 4f shells, so it melted Y in place of Dy, and only the DFT relaxation tells the two apart. There Dy is trivalent, with its 4f electrons held in the core, so their levels are left out of the gap.", "check_against_measurements": "This method missed its check: for six elements, differences between mean shifts were 0.32 V off, where 0.25 was allowed and predicting no change gives 0.44. That supports a large change's direction, and not its size. The other quantities are unchecked. Measured with Dy alone, in other stacks: about −0.25 V from a 1 nm cap, of which an unknown share reached the interface (Van Elshocht et al., Journal of Vacuum Science and Technology B 27, 209, 2009). Measured with Ti alone, in other stacks: about +0.25 V for 1 nm of its oxide (Maeng et al., Applied Physics Letters 96, 082905, 2010).", "limits": "There is no silicon channel, gate metal or fixed charge, and the layer was put at the interface by hand. The potentials have no explicit long-range electrostatics. PET-MAD's energies favour large dipoles more than r²SCAN's do, so it probably exaggerates differences between layers. The slab's free faces can set its gap. The melt's height is fixed by an assumed volume for each oxide, which the added thickness mostly repeats.", "note": "This is one small glass. Its step scatters from glass to glass by 0.6 to 1.2 V, depending on the layer, so only the mean of many is a prediction. A state's shares are as our DFT code divides it among the atoms, and another division would give other shares.", "caution": "Some of these results are doubtful; see the notes after them.", "zero_of_the_shifts": "The blank only adds HfO₂ to HfO₂, which should shift nothing, yet its vacuum step lies 0.26 ± 0.05 V from that of the stack with no layer, for an unknown cause. So the zero of these shifts is unsure by about that much, and those from the blank were mostly more negative than the measured ones. This layer's mean shift is negative from the blank and positive from the stack with no layer, so the calculation doesn't show which way it moves a threshold.", "threshold_shift_of_all_cells_V": {"mean": -0.188, "standard_error": 0.069, "cells": 127, "mean_from_the_stack_with_no_layer": 0.077}, "r2SCAN": {"vacuum_step_hafnia_less_silica_eV": -0.484, "slab_gap_eV": 3.622, "highest_filled_state_shares": {"Si": 0.02, "O": 0.95, "Hf": 0.01, "Dy": 0.02, "Ti": 0.0}, "lowest_empty_state_shares": {"Si": 0.0, "O": 0.22, "Hf": 0.04, "Dy": 0.01, "Ti": 0.72}, "threshold_shift_V": 0.087, "largest_force_left_eV_per_angstrom": 0.064, "dopants": {"Dy": {"effective_coordination_number": 5.61, "oxygen_bond_angstrom": 2.278, "share_of_its_oxygens_on_Si": 0.54, "share_of_its_oxygens_on_Hf": 0.54}, "Ti": {"effective_coordination_number": 4.23, "oxygen_bond_angstrom": 1.858, "share_of_its_oxygens_on_Si": 0.25, "share_of_its_oxygens_on_Hf": 0.62}}, "Si_O_Si_bridges": 40, "oxygens_on_one_Si": 16, "O_O_bonds": 0}, "structure_from_the_learned_potentials": {"cell_angstrom": [10.5, 10.5, 30.0], "elements": "Si O O Si Si Si Si O O Si Si O Si O O O O O O Si O O Si O O O O Si O Si O Si O O O O O O Si O O O Si O Si O Si Si O Si O Si Si O O Si O O O O O O O Si O Si O O O O O O O O O O Hf O O O O O O Hf Hf O Hf Hf Hf Hf O Hf O O Hf Hf Hf O O O O O O Hf Hf O O O O O O O Hf O O Hf O O O O O Hf O Hf O O O O O O O Hf O Hf O Hf Hf O O O Hf O Hf Hf O Dy Ti O O O O O O Dy Dy O O O Dy Dy O Ti O O Dy", "tags": "111001111100101010001101100110101000101010111000011100101001101101110101111211211211111112111211211121221121112122111221211122121221121121112211111111111111111111111", "positions_angstrom": [[9.486, 1.883, 13.393], [3.012, 5.257, 10.358], [3.326, 8.413, 11.464], [3.596, 3.694, 6.585], [5.059, 10.08, 8.405], [7.176, 2.988, 12.319], [10.461, 5.832, 15.793], [9.42, 0.658, 12.233], [8.79, 3.156, 12.654], [1.905, 8.373, 12.256], [6.963, 6.134, 8.172], [6.933, 4.547, 8.463], [0.133, 0.286, 11.167], [4.485, 0.013, 5.194], [6.225, 6.193, 15.272], [4.47, 0.942, 7.709], [0.448, 2.059, 13.964], [0.477, 1.61, 7.852], [4.698, 9.013, 7.257], [1.615, 8.083, 7.044], [0.566, 7.352, 15.84], [10.289, 6.066, 9.29], [4.222, 6.594, 6.538], [0.641, 4.682, 11.475], [9.116, 3.924, 9.954], [10.227, 4.294, 7.194], [6.672, 10.283, 8.571], [4.247, 9.718, 11.473], [10.193, 5.372, 14.3], [5.058, 1.201, 6.191], [6.491, 6.646, 12.286], [3.952, 9.093, 5.793], [10.04, 0.015, 9.7], [4.401, 7.62, 5.257], [2.312, 8.982, 5.834], [0.42, 6.954, 6.971], [2.921, 5.544, 12.936], [8.428, 6.353, 7.47], [3.008, 3.912, 9.44], [5.656, 6.439, 7.28], [0.894, 9.546, 11.814], [4.059, 3.789, 8.132], [2.636, 1.888, 11.553], [3.408, 2.64, 10.36], [7.68, 3.454, 9.396], [4.502, 2.638, 5.741], [7.608, 0.792, 7.672], [0.862, 3.185, 7.669], [8.03, 2.126, 8.544], [7.492, 7.143, 11.094], [2.321, 8.476, 13.801], [9.881, 5.196, 10.6], [9.959, 5.845, 7.71], [2.048, 3.235, 6.569], [8.785, 6.095, 11.463], [10.395, 0.1, 8.106], [6.912, 6.892, 9.597], [1.39, 3.783, 9.096], [3.802, 5.15, 5.936], [4.664, 9.839, 9.93], [3.383, 0.509, 11.877], [8.996, 0.065, 7.243], [4.172, 3.952, 14.855], [1.995, 5.594, 11.649], [0.916, 9.347, 7.845], [3.312, 2.629, 14.363], [6.799, 3.228, 10.761], [5.287, 9.585, 12.745], [6.688, 1.162, 6.356], [1.244, 7.041, 11.659], [2.917, 7.122, 7.452], [6.772, 1.543, 12.868], [3.993, 10.069, 21.049], [9.295, 9.967, 20.11], [6.579, 8.36, 20.687], [6.778, 0.218, 24.806], [7.878, 5.013, 17.88], [2.061, 9.143, 17.89], [8.708, 5.995, 23.165], [1.162, 3.884, 20.394], [0.955, 4.933, 16.757], [9.972, 3.954, 22.424], [7.886, 8.666, 11.276], [5.82, 10.342, 19.998], [3.092, 8.751, 19.708], [4.072, 2.518, 20.566], [0.327, 1.435, 15.896], [5.452, 6.415, 20.063], [0.264, 2.255, 21.397], [5.306, 5.795, 23.675], [6.497, 4.66, 19.478], [5.58, 2.334, 21.947], [0.731, 9.963, 15.485], [3.619, 9.386, 23.633], [2.263, 8.518, 15.788], [10.384, 5.86, 21.855], [7.645, 7.573, 22.459], [1.376, 0.658, 20.6], [6.348, 1.819, 19.851], [9.601, 0.262, 17.304], [6.69, 4.796, 24.649], [9.502, 4.878, 18.928], [0.41, 7.496, 22.929], [5.538, 9.837, 23.615], [0.454, 10.118, 18.811], [4.23, 10.367, 18.672], [7.452, 2.661, 22.716], [6.256, 6.08, 21.909], [2.691, 3.631, 18.234], [3.663, 7.466, 21.256], [2.03, 2.458, 22.55], [9.13, 7.372, 20.932], [2.782, 0.53, 22.378], [6.104, 7.865, 23.785], [9.787, 8.345, 18.096], [5.142, 6.94, 16.76], [4.028, 5.025, 20.049], [6.424, 0.25, 21.998], [4.664, 4.082, 22.652], [3.168, 6.539, 16.216], [3.552, 6.526, 24.177], [2.911, 4.065, 21.47], [8.895, 5.975, 16.355], [8.244, 8.37, 19.247], [8.587, 9.252, 23.077], [9.931, 0.786, 22.52], [4.449, 1.48, 14.342], [8.943, 2.382, 24.755], [9.84, 2.821, 16.995], [1.879, 5.621, 22.143], [4.499, 1.272, 23.202], [4.929, 3.444, 18.846], [4.452, 7.613, 18.69], [8.22, 0.91, 23.636], [4.663, 2.102, 17.263], [10.28, 9.288, 21.812], [8.345, 4.037, 23.85], [1.146, 8.578, 20.252], [9.87, 2.185, 19.585], [6.95, 6.894, 18.282], [2.502, 7.653, 22.933], [1.497, 9.585, 22.681], [0.538, 3.579, 18.438], [3.0, 4.527, 16.513], [2.281, 2.568, 15.636], [6.395, 2.269, 15.135], [3.309, 0.87, 17.418], [8.361, 8.261, 14.234], [2.746, 2.8, 12.877], [1.114, 1.571, 11.124], [6.527, 4.031, 13.409], [7.142, 9.944, 18.537], [6.368, 10.47, 15.178], [9.435, 8.886, 15.994], [7.571, 9.882, 12.972], [4.542, 8.421, 15.485], [4.823, 4.995, 17.411], [1.476, 1.266, 17.804], [8.217, 1.586, 18.331], [8.175, 6.118, 13.944], [7.147, 3.232, 17.195], [4.786, 10.058, 14.609], [3.301, 10.432, 15.882], [8.707, 1.319, 14.734], [4.941, 5.675, 13.492]]}, "structure_after_r2SCAN": {"cell_angstrom": [10.5, 10.5, 30.0], "elements": "Si O O Si Si Si Si O O Si Si O Si O O O O O O Si O O Si O O O O Si O Si O Si O O O O O O Si O O O Si O Si O Si Si O Si O Si Si O O Si O O O O O O O Si O Si O O O O O O O O O O Hf O O O O O O Hf Hf O Hf Hf Hf Hf O Hf O O Hf Hf Hf O O O O O O Hf Hf O O O O O O O Hf O O Hf O O O O O Hf O Hf O O O O O O O Hf O Hf O Hf Hf O O O Hf O Hf Hf O Dy Ti O O O O O O Dy Dy O O O Dy Dy O Ti O O Dy", "tags": "111001111100101010001101100110101000101010111000011100101001101101110101111211211211111112111211211121221121112122111221211122121221121121112211111111111111111111111", "positions_angstrom": [[9.371, 1.745, 13.305], [3.024, 5.088, 10.51], [3.227, 8.327, 11.338], [3.596, 3.694, 6.585], [5.059, 10.08, 8.405], [7.064, 2.881, 12.266], [10.326, 5.658, 15.713], [9.289, 0.539, 12.144], [8.672, 3.03, 12.603], [1.84, 8.282, 12.19], [6.963, 6.134, 8.172], [6.933, 4.547, 8.463], [0.037, 0.174, 11.134], [4.485, 0.013, 5.194], [6.064, 6.039, 15.168], [4.47, 0.942, 7.709], [0.345, 1.893, 13.847], [0.477, 1.61, 7.852], [4.698, 9.013, 7.257], [1.615, 8.083, 7.044], [0.448, 7.175, 15.721], [10.273, 6.039, 9.298], [4.222, 6.594, 6.538], [0.555, 4.584, 11.481], [9.064, 3.908, 9.968], [10.227, 4.294, 7.194], [6.672, 10.283, 8.571], [4.172, 9.616, 11.428], [10.034, 5.187, 14.23], [5.058, 1.201, 6.191], [6.391, 6.539, 12.218], [3.952, 9.093, 5.793], [9.969, -0.067, 9.661], [4.401, 7.62, 5.257], [2.312, 8.982, 5.834], [0.42, 6.954, 6.971], [2.742, 5.432, 13.075], [8.428, 6.353, 7.47], [3.006, 3.841, 9.451], [5.656, 6.439, 7.28], [0.78, 9.423, 11.781], [4.059, 3.789, 8.132], [2.552, 1.764, 11.459], [3.351, 2.478, 10.257], [7.644, 3.438, 9.39], [4.502, 2.638, 5.741], [7.608, 0.792, 7.672], [0.862, 3.185, 7.669], [8.03, 2.126, 8.544], [7.428, 7.103, 11.094], [2.317, 8.413, 13.72], [9.833, 5.174, 10.602], [9.959, 5.845, 7.71], [2.048, 3.235, 6.569], [8.731, 6.069, 11.461], [10.395, 0.1, 8.106], [6.887, 6.898, 9.58], [1.39, 3.783, 9.096], [3.802, 5.15, 5.936], [4.654, 9.797, 9.915], [3.277, 0.387, 11.822], [8.996, 0.065, 7.243], [4.106, 3.762, 14.776], [1.91, 5.456, 11.728], [0.916, 9.347, 7.845], [3.166, 2.501, 14.256], [6.716, 3.161, 10.71], [5.178, 9.448, 12.713], [6.688, 1.162, 6.356], [1.196, 6.922, 11.648], [2.917, 7.122, 7.452], [6.61, 1.452, 12.808], [3.845, 9.829, 20.921], [9.13, 9.723, 20.016], [6.434, 8.118, 20.572], [6.618, -0.04, 24.682], [7.754, 4.789, 17.791], [1.889, 8.979, 17.781], [8.548, 5.736, 23.041], [1.019, 3.604, 20.266], [0.811, 4.773, 16.691], [9.812, 3.696, 22.3], [7.809, 8.62, 11.305], [5.681, 10.099, 19.872], [2.922, 8.536, 19.591], [3.922, 2.281, 20.432], [0.186, 1.246, 15.771], [5.287, 6.189, 19.96], [0.103, 2.006, 21.283], [5.146, 5.536, 23.551], [6.346, 4.441, 19.361], [5.42, 2.081, 21.824], [0.591, 9.781, 15.367], [3.459, 9.128, 23.509], [2.137, 8.357, 15.715], [10.214, 5.604, 21.729], [7.485, 7.314, 22.335], [1.251, 0.424, 20.472], [6.204, 1.571, 19.73], [9.46, 0.06, 17.187], [6.531, 4.538, 24.525], [9.349, 4.606, 18.865], [0.251, 7.237, 22.805], [5.378, 9.579, 23.491], [0.279, 9.947, 18.729], [4.081, 10.156, 18.553], [7.292, 2.403, 22.592], [6.09, 5.829, 21.782], [2.56, 3.448, 18.104], [3.494, 7.238, 21.134], [1.87, 2.199, 22.426], [8.972, 7.112, 20.809], [2.623, 0.271, 22.254], [5.944, 7.607, 23.661], [9.648, 8.137, 18.004], [5.014, 6.77, 16.687], [3.872, 4.796, 19.948], [6.264, -0.008, 21.874], [4.504, 3.823, 22.528], [3.043, 6.398, 16.117], [3.392, 6.268, 24.053], [2.753, 3.813, 21.363], [8.767, 5.811, 16.295], [8.097, 8.13, 19.133], [8.427, 8.994, 22.952], [9.771, 0.528, 22.396], [4.256, 1.314, 14.232], [8.783, 2.123, 24.631], [9.69, 2.633, 16.869], [1.719, 5.362, 22.019], [4.339, 1.014, 23.078], [4.773, 3.249, 18.734], [4.305, 7.419, 18.6], [8.06, 0.652, 23.512], [4.515, 1.916, 17.132], [10.118, 9.023, 21.708], [8.185, 3.779, 23.726], [0.976, 8.352, 20.123], [9.745, 1.87, 19.439], [6.805, 6.671, 18.162], [2.342, 7.395, 22.809], [1.337, 9.326, 22.557], [0.421, 3.327, 18.311], [2.859, 4.385, 16.397], [2.113, 2.475, 15.503], [6.163, 2.185, 15.058], [3.163, 0.699, 17.347], [8.168, 8.108, 14.211], [2.654, 2.723, 12.754], [1.027, 1.451, 11.056], [6.43, 3.937, 13.348], [7.005, 9.711, 18.413], [6.204, 10.403, 15.124], [9.319, 8.69, 15.915], [7.449, 9.805, 13.01], [4.438, 8.33, 15.519], [4.672, 4.814, 17.309], [1.317, 1.118, 17.685], [8.049, 1.364, 18.192], [8.017, 5.965, 13.898], [7.008, 3.036, 17.069], [4.628, 9.923, 14.565], [3.112, 10.309, 15.794], [8.601, 1.122, 14.622], [4.834, 5.536, 13.398]]}, "notes_on_the_results": {"known_limit": "Where our DFT code holds a lanthanide's 4f shell in the core, it uses pslibrary's PAW files with an added f projector. That projector was set by agreement with VASP, so a repeat in VASP isn't wholly independent. "}, "run_times": ["melt and quench of 2 cells with the learned potential PET-MAD, 64 runs (165 atoms): 1,990 to 5,839 s each on 4 vCPUs (AMD EPYC, Intel Xeon).", "r²SCAN relaxation in our DFT code, 128 runs (165 atoms): 114 to 1,464 s each on 16 vCPUs (AMD EPYC, Intel Xeon).", "HSE06 single point in our DFT code, 4 runs (165 atoms): 517 to 882 s each on 16 vCPUs (AMD EPYC)."]}